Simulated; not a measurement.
{"formula": "LaMg4Al2", "space_group": "Cmmm", "property": "relaxed structure and formation energy", "method": {"name": "r²SCAN", "program": "dft", "known_error": "On alloys and other crystals with few anions or none in our tests, it missed measured formation enthalpies by 0.05 eV per atom and volumes by 1.5% on average. Its competing phases and elements may have used any of our builds. Put on one zero, their energies agreed within 0.13 meV per atom in nine of ten, but about one magnetic run in fifty ended in another state."}, "notes": ["A learned potential took the relaxation's first steps, and DFT finished it. No distortion of lower symmetry was looked for, except any that an order of spins or orbitals brings, so the crystal may be unstable against one.", "The hull is built from a list of measured and predicted phases of these elements, in the same method. Most of those were relaxed by a learned potential and then loosely by DFT, which in a few left the potential's cell as it was.", "The states at the Fermi level are averaged over about 0.1 eV.", "A label such as Mg1 counts that element's sites, in the structure's order.", "The formation energy is relative to double hcp La, hcp Mg and fcc Al.", "Our list of phases has no other structure of this formula, so none was compared."], "structure": {"cell": {"a": 4.498, "b": 16.435, "c": 4.499}, "sites": [["La", "2a", 0, 0, 0], ["Mg", "4i", 0, 0.3185, 0], ["Mg", "4j", 0, 0.1809, 0.5], ["Al", "4j", 0, 0.4229, 0.5]], "relaxed_in": "r²SCAN", "before_relaxation": {"source": "a calculated one from the Alexandria database", "space_group": "Cmmm", "cell": {"a": 4.517, "b": 16.355, "c": 4.516}, "sites": [["La", "2a", 0, 0, 0], ["Mg", "4i", 0, 0.3186, 0], ["Mg", "4j", 0, 0.1805, 0.5], ["Al", "4j", 0, 0.4224, 0.5]]}}, "values": {"formation_energy_eV_per_atom": -0.208, "energy_above_hull_meV_per_atom": 24, "cohesive_energy_eV_per_atom": 2.77, "band_gap_eV": 0.0, "states_at_fermi_level_per_eV_per_atom": 0.43, "unenhanced_sommerfeld_coefficient_mJ_per_K2_per_mol_of_atoms": 1.01, "density_g_per_cm3": 2.9, "volume_Å3_per_atom": 23.75, "magnetic_order": "none", "dimensions_of_bonding": 3, "is_polar": false, "nearest_neighbours_Å": {"Al–Al": 2.53, "Mg–Al": 2.82, "La–Al": 3.42}, "neighbours": {"La": "8 Al at 3.42 Å and 8 Mg (4 at 3.73 and 4 at 3.74 Å)", "Mg1": "2 Al at 2.83 Å (105° apart), 8 Mg (6 at 3.18 and 2 at 3.19 Å) and 2 La at 3.74 Å [cuboctahedron]", "Mg2": "2 Al at 2.82 Å (106° apart), 8 Mg (4 at 3.18, 2 at 3.19 and 2 at 3.20 Å) and 2 La at 3.73 Å", "Al": "1 Al at 2.53 Å, 4 Mg (2 at 2.82 and 2 at 2.83 Å) and 4 La at 3.42 Å"}, "lowest_mixture_of_other_formulas": [{"formula": "Mg", "share_of_atoms": 0.571}, {"formula": "LaAl2", "space_group": "Fd-3m", "share_of_atoms": 0.429, "formation_energy_eV_per_atom": -0.541, "structure_is_from": "the Materials Project"}], "energy_above_that_mixture_meV_per_atom": 24}, "notes_on_the_results": {"notes": ["The relaxed crystal is itself among the listed phases, one from Alexandria.", "No lower state came from starting with parallel or opposed spins."]}, "run_times": {"relaxation_and_ground_state": ["The learned potential PET-MAD, first guess at the structure, which DFT may not use (7 atoms): 15 s on 4 vCPUs (Intel Xeon).", "r²SCAN single point, 7 runs (7 atoms): from 8 s (75 k-points, spin-polarised) to 15 s (216 k-points, spin-polarised, light settings) on 4 vCPUs (AMD EPYC), summing to 74 s.", "r²SCAN single point, 4 runs (14 atoms, spin-polarised, light settings): from 8 s (108 k-points) to 11 s (120 k-points) on 16 vCPUs (AMD EPYC), summing to 38 s.", "r²SCAN relaxation (7 atoms, 280 k-points, 5 steps): 10 s on 16 vCPUs (AMD EPYC).", "r²SCAN single point with band energies (7 atoms, 280 k-points, bands at 238 k-points): 7 s on 16 vCPUs (AMD EPYC).", "Together these used 21 vCPU-minutes."]}}